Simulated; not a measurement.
{"formula": "Ca2MnAlS5", "space_group": "Cmc2_1", "property": "relaxed structure and formation energy", "method": {"name": "r²SCAN", "program": "dft", "known_error": "On compounds other than oxides and halides in our tests, it missed measured formation enthalpies by 0.06 eV per atom and volumes by 1.6% on average. Its competing phases and elements may have used any of our builds. Put on one zero, their energies agreed within 0.13 meV per atom in nine of ten, but about one magnetic run in fifty ended in another state."}, "notes": ["The hull is built from a list of measured and predicted phases of these elements, in the same method. Most of those were relaxed by a learned potential and then loosely by DFT, which in a few left the potential's cell as it was.", "In our tests the cohesive energies of 22 transition metals missed by 0.4 eV per atom on average, and a compound carries its elements' errors in proportion.", "A label such as Ca1 counts that element's sites, in the structure's order.", "Our list of phases has no other structure of this formula, so none was compared.", "Its gap is called direct or indirect in the zone of the magnetic cell, which is twice as large as the crystal's primitive cell and folds its bands.", "r²SCAN can choose the wrong magnetic order, or give one to a crystal that really has none."], "caution": "Some of these results are doubtful; see the notes after them.", "structure": {"cell": {"a": 3.684, "b": 17.119, "c": 11.858}, "sites": [["Ca", "4a", 0, 0.1007, 0], ["Ca", "4a", 0, 0.1214, 0.3436], ["Mn", "4a", 0, 0.2263, 0.6122], ["Al", "4a", 0, 0.4294, 0.2044], ["S", "4a", 0, 0.055, 0.5959], ["S", "4a", 0, 0.2718, 0.9777], ["S", "4a", 0, 0.2989, 0.2413], ["S", "4a", 0, 0.3655, 0.6635], ["S", "4a", 0, 0.4883, 0.3698]], "relaxed_in": "r²SCAN", "before_relaxation": {"source": "a calculated one from the Alexandria database", "space_group": "Cmc2_1", "cell": {"a": 3.717, "b": 16.622, "c": 12.14}, "sites": [["Ca", "4a", 0, 0.1012, 0], ["Ca", "4a", 0, 0.129, 0.3415], ["Mn", "4a", 0, 0.2229, 0.6149], ["Al", "4a", 0, 0.4316, 0.2151], ["S", "4a", 0, 0.0565, 0.6073], ["S", "4a", 0, 0.2731, 0.9803], ["S", "4a", 0, 0.2966, 0.2468], ["S", "4a", 0, 0.3649, 0.661], ["S", "4a", 0, 0.4939, 0.3768]]}}, "values": {"formation_energy_eV_per_atom": -1.643, "energy_above_hull_meV_per_atom": 69, "cohesive_energy_eV_per_atom": 4.51, "band_gap_eV": 0.09, "gap_is_direct": false, "least_direct_gap_eV": 0.11, "density_g_per_cm3": 2.86, "volume_Å3_per_atom": 20.78, "magnetic_order": "antiferromagnetic", "kind_of_order_is_decided_in_this_method": true, "net_moment_μB_per_formula_unit": 0.0, "dimensions_of_bonding": 3, "is_polar": true, "nearest_neighbours_Å": {"Al–S": 2.21, "Mn–S": 2.43, "Ca–S": 2.74}, "neighbours": {"Ca1": "6 S at 2.74 to 2.94 Å", "Ca2": "8 S at 2.83 to 3.27 Å", "Mn": "6 S (5 at 2.43 to 2.46 and 1 at 2.94 Å) [MnS₆ octahedron, uneven bonds, angles 81 to 99°]", "Al": "4 S (1 at 2.21, 2 at 2.26 and 1 at 2.28 Å) [AlS₄ tetrahedron, angles 103 to 117°]", "S1": "2 Al at 2.26 Å (109° apart), 2 Ca at 2.90 and 3.20 Å and 1 Mn at 2.94 Å", "S2": "2 Mn at 2.44 Å (98° apart) and 3 Ca (1 at 2.94 and 2 at 3.04 Å)", "S3": "1 Al at 2.28 Å, 2 Mn at 2.43 Å and 1 Ca at 3.27 Å", "S4": "1 Mn at 2.46 Å and 4 Ca (2 at 2.74 and 2 at 2.83 Å)", "S5": "1 Al at 2.21 Å and 4 Ca (2 at 2.85 and 2 at 2.95 Å)"}, "shortest_distances_of_other_pairs_Å": {"Mn–Al": 3.42, "Ca–Mn": 3.66, "Ca–Ca": 3.68, "Mn–Mn": 3.68, "Al–Al": 3.68, "Ca–Al": 3.99}, "lowest_mixture_of_other_formulas": [{"formula": "CaAl2S4", "space_group": "Fddd", "share_of_atoms": 0.389, "formation_energy_eV_per_atom": -1.638, "structure_is_from": "the Materials Project"}, {"formula": "CaS", "space_group": "Fm-3m", "share_of_atoms": 0.333, "formation_energy_eV_per_atom": -2.461, "structure_is_from": "the Materials Project"}, {"formula": "MnS2", "space_group": "P-3m1", "share_of_atoms": 0.167, "formation_energy_eV_per_atom": -0.782, "structure_is_by_analogy": true}, {"formula": "MnS", "space_group": "F-43m", "share_of_atoms": 0.111, "formation_energy_eV_per_atom": -1.12, "structure_is_from": "the Materials Project"}], "energy_above_that_mixture_meV_per_atom": 69}, "notes_on_the_results": {"notes": ["DFT reaches this structure both by itself and after a learned potential has taken the relaxation's first steps. No distortion of lower symmetry was looked for, except any that an order of spins or orbitals brings, so the crystal may be unstable against one.", "Through its 6 S, Ca1 shares a face with 1 Ca, edges with 3 Ca and 2 Mn, and corners with 6 Ca (Ca–S–Ca 130 to 163°), 1 Mn and 4 Al. Through its 8 S, Ca2 shares faces with 3 Ca and 1 Mn, edges with 1 Ca and 2 Mn, and corners with 6 Ca, 2 Mn and 5 Al. Through its 6 S, Mn shares a face with 1 Ca, edges with 4 Ca, 2 Mn and 2 Al, and corners with 3 Ca. Through its 4 S, Al shares edges with 2 Mn, and corners with 9 Ca and 2 Al (Al–S–Al 109°).", "The formation energy is relative to fcc Ca, antiferromagnetic δ-Mn (lower in r²SCAN than its usual form), fcc Al and orthorhombic S₈.", "The MnS in the mixture lies 45 meV per atom below its usual form, which is in space group Fm-3m (COD 9008675).", "Against the structure on which the magnetic orders were first compared, the lowest one's relaxation strains the crystal by up to 2.8% and shifts atoms by up to 0.14 Å.", "Calculated moments can open a gap as narrow as this crystal's in one that is really a metal, as r²SCAN's do in TaSe₂, though a real gap may also be wider."]}, "run_times": {"relaxation_and_ground_state": ["The learned potential PET-OMat, first guess at the structure, which DFT may not use (18 atoms): 10 s on 4 vCPUs (AMD EPYC).", "r²SCAN single point, 2 runs (18 atoms, spin-polarised): 30 s (24 k-points) and 38 s (40 k-points) on 4 vCPUs (AMD EPYC).", "r²SCAN single point, 14 runs (spin-polarised): from 13 s (18 atoms, 160 k-points, light settings) to 2.4 min (72 atoms, 40 k-points, light settings) on 16 vCPUs (AMD EPYC), summing to 12 min.", "r²SCAN relaxation, 4 runs (spin-polarised): from 24 s (18 atoms, 81 k-points, 4 steps) to 81 s (36 atoms, 60 k-points, 8 steps) on 16 vCPUs (AMD EPYC), summing to 3.9 min.", "r²SCAN single point with band energies, 2 runs (36 atoms, 120 k-points, spin-polarised): 2.3 min (bands at 54 k-points) and 3.0 min (bands at 86 k-points) on 16 vCPUs (AMD EPYC).", "Together these used 5.6 vCPU-hours."]}}